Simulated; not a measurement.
{"title": "Selective deposition: binding and first reactions of Hf(NEtMe)₄ [tetrakis(ethylmethylamido)hafnium] on α-cristobalite SiO₂(101) with 4.9 Cl per nm²", "notation": "A star marks what is bound to the surface. NEtMe is ethylmethylamido.", "series": [{"series": "Selective deposition: Hf(NEtMe)₄ [tetrakis(ethylmethylamido)hafnium] on each surface", "what_changes": "the surface"}, {"series": "Selective deposition: each precursor on α-cristobalite SiO₂(101) with 4.9 Cl per nm²", "what_changes": "the precursor"}], "method": {"slab": "The slab was cut from the bulk crystal, with two sheets of tetrahedra. Its lowest layers are held at the bulk's places, and their cut bonds are capped with H. Its top was annealed with the learned potential PET-MAD-S 1.6, and r²SCAN+rVV10 then chose among several forms. For this record DFT relaxed all but the 40 held atoms of the slab's 104 (Si₃₂H₈O₅₆Cl₈), in a periodic cell of 12.86 by 12.86 Å at 99° (1.63 nm²) that is 32.5 Å high.", "dft": "Plane-wave PAW DFT, with a cutoff of 540 eV (around which the plane waves fade out), the Γ point alone, Gaussian smearing of 0.01 eV and a dipole correction. Each gas is one molecule in a box, at the same cutoff. Structures were converged on r²SCAN+rVV10's own forces, to 0.03 eV/Å unless a doubt says otherwise, by our optimiser, in which a learned potential only chooses the next point. Each energy is then a single point with a search for lower electronic states, magnetic ones included. The values in HSE06-D3(BJ), optB88-vdW, rev-vdW-DF2 and ωB97M-V are such single points on r²SCAN+rVV10's structures, and not those methods' own minima or saddles.", "search_for_poses": "Poses of the whole molecule were proposed by the learned potential PET-MAD-S 1.6.0 and another learned potential, from 240 starts and by brief heating. DFT relaxed 7 of the lowest. The bound state is the lowest that stayed whole, of those and of the reactions' own starts, and a lower one may exist.", "search_for_reactions": "The sorts of reaction were chosen by rule, from the molecule's groups and the face's sites. Each was searched with the potential PET-MAD (PET-MAD-S 1.6, learned from r²SCAN without spin), with D3(BJ) added, from many docked starts at a few sites of each kind and from the lowest poses, by climbing from half-made bonds and by driving them. A second search with a learned potential proposed further paths. DFT followed the likeliest paths of the likeliest sorts, going by their tops and by how firmly their products are held. A product is its own path's, and a lower one may lie at another site. A saddle has a negative curvature in DFT, and was followed down on both sides. No barrier was searched for between the gas, the bound state and a path's own start, unless its outcome or doubts say so. A lower path, or another reaction altogether, may exist.", "warnings": "The optimiser's points go through the program's interface for dynamics, which can warn of a trajectory's energy whenever the search jumps to an unrelated structure. A real change of electronic state at a given structure shows against its single point, and is then listed as a doubt.", "states": "All of these are r²SCAN+rVV10's, unless a key names another method. An atom's number is its place in the cell, and a bonded neighbour is any atom within about 1.3 times the sum of the covalent radii, which at a saddle can be a mere contact. Energies count from the surface before the step, with any arriving gas far away. An imaginary wavenumber is from DFT's curvature along a direction that the optimiser's model gave, so its size is a lower limit. A slab's gap and edges are those of the whole thin slab at its k-points, surface states and underside included, so they aren't the material's own. Where a molecule has no bound empty level, its LUMO is a state of its box. The dipole is the whole cell's, and is positive where its positive end is on top. Lists of vibrations hold the other atoms still, and so can give a smaller imaginary one. Positions are those of the molecule and the atoms that hold it, with the vacuum along +z."}, "known_errors": ["This method's transition states missed our check against measurements: r²SCAN+rVV10 put 18 of 19, mostly of small molecules on silicon and metals, lower against the gas than experiments do, and was off by 0.38 eV on average (76% of their mean size, or 3.7 decades in a rate at 250 °C), and rev-vdW-DF2 by 0.30 eV (59%). A second check judged r²SCAN+rVV10's mean errors by pass marks that we fixed beforehand. Its measurements are mostly of small molecules, and its desorptions mostly of weakly bound ones, near 200 K. The 55 free-energy barriers to desorption from metals were 22% off, mostly too high, which passes, but is no better than guessing one value for all (rev-vdW-DF2 was 30% off, mostly too low, and misses). Without Au and Ag r²SCAN+rVV10's error is 32%, which would miss. The 31 on bare oxides and graphite were 18% off, which passes (rev-vdW-DF2 was 29% off, and misses). The 20 prefactors of desorption were 1.5 decades off, mostly too high, which only just passes, but is no better than guessing one value for all. The 16 free-energy barriers to a first reaction on metals were 26% off, mostly too low, which misses (rev-vdW-DF2 was 26% off, mostly too low, and misses). The 14 free-energy barriers to a layer's decomposition on metals were 51% off, mostly too high, which misses, and is no better than guessing one value for all (rev-vdW-DF2 was 50% off, and misses). The worst was four times too high, in a perfect layer that left its fragments no free site, and 3 more layers gave no value. The 10 chances that a precursor reacts at a collision were 4.2 decades off, too high in 8, which misses, and is no better than guessing one value for all (rev-vdW-DF2 was 4.0 decades off, too high in 8, and misses). About half of those references are our estimates from the dose that saturates a face, whereas the calculation is for its best site. The 12 chances that H₂ or CH₄ reacts at a collision with a metal were 1.6 decades off, too high in 12, which passes (rev-vdW-DF2 was 1.0 decades off, too high in 10, and passes). The 43 full layers' densities were 27% off, which misses. On metals the outcome was right for 42 of 43 molecules that react on heating, and 18 of 27 that leave whole, which misses. Another 5 of its slowest cases hadn't ended. No rate was checked for a precursor of Mo, Ru or Hf, on a native oxide, or for any precursor on a layer.", "In r²SCAN+rVV10, 39 bound states moved by 0.02 eV on average (1% of the binding), and by 0.2 eV at most. The tops of 34 fastest reactions moved by 0.11 eV (11% of the barrier): four were lower by 0.1 to 0.5 eV, and three were higher, the worst by 0.8 and 1.2 eV. Once a slower reaction's top fell by 0.5 eV, which made it the fastest. Both searches share their potentials and their rules for sites, so they can miss the same path.", "Outside the rates, energies are electronic ones, extrapolated to no smearing, with no zero-point, thermal or entropy terms and no spin–orbit coupling. They hold for this slab and coverage, and the slab's size wasn't varied for this case.", "The face is one ideal slab, without steps, defects or impurities other than any that its description names, and it carries one such molecule in each cell.", "These are calculated steps on ideal slabs, and no forecast of whether or where a film grows, even where the methods agree. A rule that we built on such steps called 22 of 50 published cases of selective deposition rightly (44%), where always saying “no selectivity” gets 25."], "binding": {"value": {"quantity": "adsorption energy, which is negative where it binds. With its sign turned it's the barrier to desorption, if none lies in the way of adsorption", "eV": {"r²SCAN+rVV10": -0.7, "HSE06-D3(BJ)": -0.81, "optB88-vdW": -0.98, "rev-vdW-DF2": -0.64, "ωB97M-V": -0.8}, "agreement": "The slab's 5 methods with dispersion agree on the sign, and span 0.34 eV, or 49% of r²SCAN+rVV10's value."}, "relaxed_poses_above_the_lowest_in_r²SCAN+rVV10_eV": "0.00, 0.05, 0.08, 0.11, 0.13, 0.24, 0.64. These are the relaxations' own energies, before any search for a lower magnetic state.", "held_by": "no bond or hydrogen bond, going by distances", "shortest_distances_Å": {"its Hf to the face's Cl": 3.87}, "states": {"the surface alone": {"bonded_neighbours_Å": {"Cl104": "Si84 2.01"}, "bader_charges_e": {"Cl104": -0.78}, "gap_eV": {"r²SCAN+rVV10": 6.78, "HSE06-D3(BJ)": 7.74}, "band_edges_from_the_vacuum_eV": {"r²SCAN+rVV10": {"highest_filled": -8.57, "lowest_empty": -1.79}, "HSE06-D3(BJ)": {"highest_filled": -9.26, "lowest_empty": -1.52}}, "dipole_e_Å": -0.64}, "the free molecule": {"bonded_neighbours_Å": {"Hf105": "N120 2.03, N108 2.04, N144 2.05, N132 2.05", "N132": "C133 1.45, C131 1.45, Hf105 2.05"}, "bader_charges_e": {"Hf105": 2.41, "N132": -1.27}, "homo_lumo_gap_eV": {"r²SCAN+rVV10": 4.32, "HSE06-D3(BJ)": 4.78}}, "the bound molecule": {"bonded_neighbours_Å": {"Cl104": "Si84 2.01", "Hf105": "N120 2.03, N132 2.04, N144 2.04, N108 2.05, C133 2.86", "N132": "C131 1.44, C133 1.45, Hf105 2.04"}, "bader_charges_e": {"Cl104": -0.78, "Hf105": 2.4, "N132": -1.27, "sum over the atoms from the gas": 0.02}, "gap_eV": {"r²SCAN+rVV10": 2.92, "HSE06-D3(BJ)": 3.83}, "dipole_e_Å": -0.64}}, "vibrations": {"method": "r²SCAN+rVV10, harmonic, with imaginary wavenumbers written as negative", "moving_atoms": "C12H32HfN4", "zero_point_energy_less_the_reactants_eV": 0.03, "wavenumbers_per_cm": [3106, 3106, 3100, 3097, 3093, 3093, 3083, 3082, 3077, 3072, 3045, 3037, 3021, 3020, 3012, 3012, 2987, 2981, 2979, 2964, 2963, 2962, 2931, 2928, 2927, 2921, 2918, 2917, 2916, 2910, 2906, 2898, 1511, 1509, 1507, 1501, 1499, 1498, 1497, 1494, 1488, 1483, 1482, 1481, 1478, 1477, 1475, 1472, 1471, 1464, 1461, 1451, 1444, 1443, 1439, 1436, 1400, 1399, 1384, 1384, 1378, 1376, 1375, 1362, 1337, 1330, 1294, 1292, 1257, 1242, 1233, 1230, 1177, 1169, 1161, 1159, 1144, 1140, 1134, 1122, 1110, 1104, 1099, 1099, 1087, 1084, 1068, 1067, 1045, 1028, 1003, 991, 900, 893, 889, 881, 807, 805, 795, 795, 573, 557, 516, 505, 434, 426, 411, 401, 330, 315, 302, 295, 284, 279, 277, 258, 253, 247, 238, 227, 226, 209, 203, 181, 176, 151, 147, 143, 136, 122, 108, 102, 100, 89, 86, 82, 75, 66, 58, 47, 42, 36, 29, 22, 17, 16, 10]}, "positions_Å": "Si84 -0.17 5.95 12.81; Cl104 -0.47 5.19 14.66; Hf105 0.60 6.15 18.25; C106 4.17 5.34 16.46; C107 2.76 5.69 15.99; N108 2.05 6.59 16.88; C109 2.50 7.97 16.75; H110 4.77 6.23 16.63; H111 4.13 4.78 17.40; H112 4.69 4.72 15.73; H113 2.18 4.76 15.89; H114 2.81 6.13 14.98; H115 1.95 8.61 17.45; H116 3.57 8.09 16.98; H117 2.33 8.36 15.74; C118 -1.06 9.62 16.78; C119 -1.33 8.16 17.14; N120 -0.71 7.71 18.38; C121 -1.20 8.39 19.56; H122 0.01 9.81 16.74; H123 -1.50 10.31 17.51; H124 -1.49 9.86 15.81; H125 -2.43 8.01 17.20; H126 -0.98 7.53 16.32; H127 -0.93 9.46 19.56; H128 -0.76 7.95 20.45; H129 -2.29 8.33 19.63; C130 -2.72 4.93 17.67; C131 -1.65 3.85 17.64; N132 -0.32 4.39 17.80; C133 0.69 3.34 17.76; H134 -2.59 5.63 16.85; H135 -2.68 5.49 18.61; H136 -3.71 4.48 17.58; H137 -1.85 3.11 18.43; H138 -1.72 3.30 16.69; H139 1.69 3.74 17.99; H140 0.76 2.86 16.78; H141 0.49 2.55 18.51; C142 -0.37 4.78 21.16; C143 1.00 5.42 21.31; N144 1.48 6.05 20.09; C145 2.77 6.67 20.32; H146 -0.70 4.37 22.11; H147 -0.35 3.96 20.43; H148 -1.12 5.50 20.83; H149 1.72 4.67 21.66; H150 0.95 6.18 22.11; H151 3.53 5.93 20.63; H152 2.72 7.44 21.11; H153 3.14 7.15 19.41"}, "reactions": [{"sort": "a swap of its NEtMe for the face's Cl", "equation": "Cl* + Hf(NEtMe)₄ → NEtMe* + HfCl(NEtMe)₃", "outcome": "DFT's search first gave a path at whose start the molecule had already made a five-fold adduct with the face. DFT drove that back, to a minimum at about -0.55 eV in r²SCAN+rVV10, and the saddle on that way is the one given. The rest of the path has a saddle 0.58 eV lower in r²SCAN+rVV10, and any doubts or notes on a saddle are that part's. The other proposed paths weren't followed again. The product has a lower form, which a learned potential found and DFT relaxed, and the way to it wasn't calculated.", "doubts": ["Some of these results are doubtful; see the notes after them."], "values": [{"quantity": "barrier, from the bound molecule to the highest saddle", "eV": {"r²SCAN+rVV10": 0.89, "HSE06-D3(BJ)": 0.99, "optB88-vdW": 0.92, "rev-vdW-DF2": 0.97, "ωB97M-V": 0.84}, "agreement": "The slab's 5 methods with dispersion span 0.15 eV, or 17% of r²SCAN+rVV10's value."}, {"quantity": "energy of the highest saddle, from the reactants apart", "eV": {"r²SCAN+rVV10": 0.19, "HSE06-D3(BJ)": 0.18, "optB88-vdW": -0.06, "rev-vdW-DF2": 0.33, "ωB97M-V": 0.04}, "agreement": "The slab's 5 methods with dispersion disagree on the sign, and span 0.39 eV, or 205% of r²SCAN+rVV10's value."}, {"quantity": "energy of the path's last minimum, from the reactants apart. It lies near or above the products apart, and no barrier between the two is known", "eV": {"r²SCAN+rVV10": -0.49, "HSE06-D3(BJ)": -0.46, "optB88-vdW": -0.63, "rev-vdW-DF2": -0.22, "ωB97M-V": -0.72}, "agreement": "The slab's 5 methods with dispersion agree on the sign, and span 0.50 eV, or 102% of r²SCAN+rVV10's value."}, {"quantity": "reaction energy with the by-product in the gas, from the reactants apart", "eV": {"r²SCAN+rVV10": -1.05, "HSE06-D3(BJ)": -1.08, "optB88-vdW": -1.06, "rev-vdW-DF2": -0.98, "ωB97M-V": -1.1}, "agreement": "The slab's 5 methods with dispersion agree on the sign, and span 0.12 eV, or 11% of r²SCAN+rVV10's value."}, {"quantity": "the same, with the product in its settled form", "eV": {"r²SCAN+rVV10": -1.16, "HSE06-D3(BJ)": -1.17, "optB88-vdW": -1.16, "rev-vdW-DF2": -1.08, "ωB97M-V": -1.21}, "agreement": "The slab's 5 methods with dispersion agree on the sign, and span 0.13 eV, or 11% of r²SCAN+rVV10's value."}], "states": [{"state": "the saddle", "lengths_Å": {"Si81–N144": 2.8}, "imaginary_wavenumber_per_cm": 90, "bonded_neighbours_Å": {"Si81": "O85 1.61, O78 1.62, O57 1.64, Cl101 2.08", "N144": "C145 1.45, C143 1.46, Hf105 2.13"}, "bader_charges_e": {"Si81": 3.27, "N144": -1.26}, "gap_eV": {"r²SCAN+rVV10": 3.15, "HSE06-D3(BJ)": 4.05}, "dipole_e_Å": -0.39}, {"state": "the path's end", "is": "a minimum", "energy_eV": -0.49, "lengths_Å": {"Hf105–Cl101": 2.46, "N144–Si81": 1.78, "Cl101–Si81": 3.3, "Hf105–N144": 2.55}, "bonded_neighbours_Å": {"Si81": "O85 1.61, O57 1.62, O78 1.63, N144 1.78", "Cl101": "Hf105 2.46", "Hf105": "N132 2.01, N108 2.04, N120 2.08, N144 2.55, Cl101 2.46", "N144": "C145 1.48, C143 1.51, Si81 1.78, Hf105 2.55"}, "bader_charges_e": {"Si81": 3.31, "Cl101": -0.73, "Hf105": 2.42, "N144": -1.49}, "gap_eV": {"r²SCAN+rVV10": 3.11, "HSE06-D3(BJ)": 4.0}, "dipole_e_Å": -0.44}, {"state": "the surface after the step", "is": "a minimum", "lengths_Å": {"N144–Si81": 1.68}, "bonded_neighbours_Å": {"Si81": "O85 1.62, O78 1.63, O57 1.64, N144 1.68", "N144": "C145 1.45, C143 1.47, Si81 1.68"}, "bader_charges_e": {"Si81": 3.32, "N144": -1.59}, "gap_eV": {"r²SCAN+rVV10": 4.26, "HSE06-D3(BJ)": 5.23}, "band_edges_from_the_vacuum_eV": {"r²SCAN+rVV10": {"highest_filled": -5.76, "lowest_empty": -1.51}, "HSE06-D3(BJ)": {"highest_filled": -6.46, "lowest_empty": -1.23}}, "dipole_e_Å": -0.37}, {"state": "the settled product", "bonded_neighbours_Å": {"Si81": "O78 1.63, O85 1.63, O57 1.63, N144 1.68", "N144": "C145 1.46, C143 1.47, Si81 1.68"}, "bader_charges_e": {"Si81": 3.32, "N144": -1.57}, "gap_eV": {"r²SCAN+rVV10": 4.29, "HSE06-D3(BJ)": 5.28}, "dipole_e_Å": -0.38}], "vibrations_at_its_top": {"method": "r²SCAN+rVV10, harmonic, with imaginary wavenumbers written as negative", "moving_atoms": "C12H32ClHfN4OSi", "zero_point_energy_less_the_reactants_eV": 0.09, "wavenumbers_per_cm": [3151, 3106, 3105, 3104, 3101, 3095, 3092, 3089, 3087, 3080, 3073, 3069, 3063, 3039, 3033, 3026, 3020, 3019, 3016, 3014, 3000, 2983, 2976, 2966, 2941, 2939, 2934, 2931, 2930, 2920, 2910, 2904, 1508, 1502, 1501, 1500, 1499, 1497, 1496, 1494, 1489, 1485, 1483, 1482, 1480, 1476, 1474, 1473, 1472, 1469, 1466, 1465, 1440, 1439, 1434, 1434, 1396, 1385, 1384, 1382, 1372, 1371, 1369, 1368, 1338, 1336, 1330, 1299, 1232, 1230, 1229, 1227, 1171, 1170, 1168, 1166, 1148, 1131, 1128, 1124, 1118, 1100, 1098, 1096, 1090, 1075, 1069, 1067, 1038, 1024, 1011, 1000, 994, 894, 883, 881, 876, 795, 793, 792, 789, 698, 629, 595, 575, 568, 568, 531, 429, 422, 415, 410, 390, 361, 325, 307, 304, 298, 291, 286, 282, 265, 249, 246, 236, 231, 228, 220, 213, 202, 192, 189, 180, 177, 166, 155, 151, 140, 129, 122, 113, 108, 102, 95, 86, 78, 75, 70, 61, 57, 53, 36, 33, 26, 22, -77]}, "positions_Å": {"the saddle": "O57 5.50 11.23 11.67; O78 4.02 13.12 12.48; Si81 5.33 12.28 12.92; O85 6.67 13.18 12.89; Cl101 5.14 10.87 14.43; Hf105 5.72 12.39 17.00; C106 3.04 9.15 17.14; C107 3.10 10.67 17.20; N108 4.29 11.19 17.85; C109 4.33 10.84 19.26; H110 3.96 8.75 16.72; H111 2.91 8.72 18.14; H112 2.20 8.82 16.52; H113 2.20 11.06 17.70; H114 3.07 11.06 16.18; H115 5.06 11.46 19.79; H116 3.35 11.00 19.73; H117 4.61 9.79 19.43; C118 4.53 15.79 19.00; C119 4.68 14.27 19.13; N120 5.89 13.72 18.54; C121 7.09 14.14 19.23; H122 4.53 16.09 17.95; H123 5.34 16.31 19.51; H124 3.59 16.12 19.45; H125 4.63 14.00 20.20; H126 3.81 13.79 18.66; H127 7.30 15.21 19.10; H128 7.95 13.59 18.85; H129 7.01 13.96 20.31; C130 7.93 9.29 18.15; C131 7.86 10.81 18.32; N132 7.56 11.54 17.10; C133 8.70 11.67 16.22; H134 8.74 9.00 17.47; H135 6.99 8.92 17.74; H136 8.12 8.81 19.11; H137 7.10 11.04 19.07; H138 8.81 11.18 18.75; H139 8.39 11.96 15.21; H140 9.25 10.73 16.12; H141 9.41 12.43 16.58; C142 7.38 14.77 15.57; C143 5.91 14.91 15.26; N144 5.20 13.65 15.37; C145 3.77 13.92 15.36; H146 7.84 14.02 14.93; H147 7.54 14.49 16.61; H148 7.91 15.71 15.40; H149 5.76 15.30 14.24; H150 5.46 15.67 15.93; H151 3.52 14.54 14.50; H152 3.43 14.48 16.25; H153 3.17 13.01 15.29", "the surface after the step": "O57 5.43 11.06 11.89; O78 4.02 13.13 12.39; Si81 5.32 12.31 12.94; O85 6.63 13.27 12.83; C142 7.36 11.90 15.92; C143 6.06 12.61 15.57; N144 5.27 11.90 14.56; C145 4.40 10.87 15.12; H146 8.00 11.86 15.04; H147 7.18 10.88 16.25; H148 7.89 12.43 16.71; H149 6.27 13.62 15.22; H150 5.43 12.72 16.47; H151 3.62 11.31 15.75; H152 4.98 10.17 15.73; H153 3.92 10.30 14.33"}, "notes_on_the_results": {"doubts": ["Its top is that of an earlier step, on the one way that DFT traced back from its path's start, and another way might be lower."]}}], "other_sorts_that_were_searched": [{"sort": "scission of its Hf–NEtMe bond", "equation": "Hf(NEtMe)₄ → Hf(NEtMe)₃* + NEtMe*", "outcome": "The potential ranked it behind those above, so DFT didn't follow it."}], "rates": {"about": "Rates are by transition-state theory, from each named method's energies on r²SCAN+rVV10's structures, with a value for each temperature. The spread is the range of the methods' logarithms. rev-vdW-DF2 and optB88-vdW are close kin, so their agreement shows little. Gases are ideal, with their translation, rigid rotation, symmetry number and spin. Calculated vibrations are r²SCAN+rVV10's harmonic ones, of the whole molecule and of the surface's light atoms that it engages. A small imaginary one counts as real, and any under 50 cm⁻¹ is raised to that. Every site is taken to cover 0.2 nm², to match the calculated one, to ignore its neighbours and to trap each molecule that strikes it while it's empty. Desorption follows from that by detailed balance. “At once” marks a constant over kT/h, about 10¹³ s⁻¹, where this theory fails and no spread is given. A reaction's rate is how fast an unreacted site is converted for good, if that were its only reaction. A product can fall back until its by-product leaves, or until a further step uses it up, which is assumed to take a second. Only the time that a site spends unreacted is counted, so a rate can exceed that step's. The rate includes the wait for a molecule, so it can't exceed the collisions, and methods that all reach that limit may still differ on the barrier. Tunnelling, other conformers and a weakly bound molecule's free gliding are left out, so the spread isn't the whole error. These are single steps on an ideal face, and not rates of growth.", "celsius": [150, 250, 350, 450], "gas_pressure_Pa": 10, "log10_collisions_with_a_site_per_second": [4.1, 4.1, 4.0, 4.0], "the_whole_molecule": {"vibrations": "calculated", "entropy_of_adsorption_J_per_mol_K_at_250_C_and_1_bar": -219, "desorption": {"log10_rate_constant_per_second": {"r²SCAN+rVV10": [12.2, "at once", "at once", "at once"], "rev-vdW-DF2": [12.9, "at once", "at once", "at once"], "optB88-vdW": [8.8, 10.8, 12.2, 13.1], "HSE06-D3(BJ)": [10.9, 12.5, "at once", "at once"], "ωB97M-V": [11.0, 12.6, "at once", "at once"], "spread": [4.1, null, null, null]}}, "log10_share_of_sites_taken_if_it_did_not_react": {"r²SCAN+rVV10": [-8.1, -9.5, -10.4, -11.1], "rev-vdW-DF2": [-8.8, -10.1, -10.9, -11.5], "optB88-vdW": [-4.7, -6.8, -8.2, -9.1], "HSE06-D3(BJ)": [-6.8, -8.4, -9.5, -10.3], "ωB97M-V": [-6.9, -8.5, -9.6, -10.4], "spread": [4.1, 3.3, 2.7, 2.4]}}, "reactions": [{"equation": "Cl* + Hf(NEtMe)₄ → NEtMe* + HfCl(NEtMe)₃", "vibrations": "calculated", "over_its_transition_state_from_the_bound_molecule": {"log10_prefactor_per_second_at_250_C": 10.9, "arrhenius_activation_energy_eV_at_250_C": {"r²SCAN+rVV10": 0.93, "rev-vdW-DF2": 1.01, "optB88-vdW": 0.96, "HSE06-D3(BJ)": 1.03, "ωB97M-V": 0.88}, "log10_rate_constant_per_second": {"r²SCAN+rVV10": [-0.1, 2.0, 3.4, 4.4], "rev-vdW-DF2": [-1.1, 1.2, 2.7, 3.9], "optB88-vdW": [-0.5, 1.7, 3.2, 4.2], "HSE06-D3(BJ)": [-1.3, 1.0, 2.6, 3.8], "ωB97M-V": [0.4, 2.4, 3.8, 4.8], "spread": [1.7, 1.4, 1.2, 1.0]}}, "log10_reverse_rate_constant_per_second": {"r²SCAN+rVV10": [6.1, 7.6, 8.6, 9.3], "rev-vdW-DF2": [7.6, 8.8, 9.6, 10.2], "optB88-vdW": [7.4, 8.7, 9.5, 10.1], "HSE06-D3(BJ)": [6.7, 8.1, 9.0, 9.7], "ωB97M-V": [5.2, 6.8, 8.0, 8.8], "spread": [2.4, 2.0, 1.6, 1.4]}, "log10_chance_that_a_colliding_molecule_reacts_before_it_leaves": {"r²SCAN+rVV10": [-12.3, -11.6, -11.1, -10.7], "rev-vdW-DF2": [-14.0, -13.0, -12.2, -11.6], "optB88-vdW": [-9.3, -9.2, -9.0, -8.9], "HSE06-D3(BJ)": [-12.2, -11.5, -10.9, -10.6], "ωB97M-V": [-10.5, -10.1, -9.8, -9.6], "spread": [4.7, 3.8, 3.2, 2.7]}, "log10_rate_per_site_per_second": {"r²SCAN+rVV10": [-8.2, -7.5, -7.0, -6.7], "rev-vdW-DF2": [-9.9, -8.9, -8.2, -7.7], "optB88-vdW": [-5.2, -5.1, -5.0, -4.9], "HSE06-D3(BJ)": [-8.1, -7.4, -6.9, -6.6], "ωB97M-V": [-6.4, -6.1, -5.8, -5.6], "spread": [4.7, 3.8, 3.2, 2.8]}}]}, "run_times": ["placing of the adsorbate's starts, by geometry alone: 13 s on 4 vCPUs (Intel Xeon).", "relaxations with a learned potential, and not DFT, 2 runs (153 atoms): 1 to 65 s each on one shared H100.", "anneals by molecular dynamics, and relaxations with a learned potential, and not DFT, 2 runs (115 to 153 atoms): 32 to 64 s each on one shared H100.", "search for poses with the learned potential PET-MAD-S 1.6.0 and D3 (153 atoms): 2,928 s on 16 vCPUs (AMD EPYC).", "r²SCAN+rVV10 relaxation, with the learned potential PET-MAD choosing the steps, 13 runs (104 to 153 atoms): 36 to 207 s each on 16 vCPUs (AMD EPYC, Intel Xeon).", "r²SCAN+rVV10 single point, with a search for lower electronic states, 12 runs (104 to 153 atoms): 57 to 452 s each on 16 vCPUs (AMD EPYC, Intel Xeon).", "r²SCAN+rVV10 relaxation of a molecule in the DFT code, with the learned potential PET-MAD choosing the steps, 2 runs (38 to 49 atoms): 53 to 193 s each on 16 vCPUs (AMD EPYC, Intel Xeon).", "r²SCAN+rVV10 single point of a molecule in the DFT code, with a search for lower electronic states, 2 runs (38 to 49 atoms): 85 to 213 s each on 16 vCPUs (AMD EPYC, Intel Xeon).", "search for the step's paths with the learned potential PET-MAD and D3(BJ), 2 runs (153 atoms): 7,659 to 14,530 s each on 16 vCPUs (AMD EPYC).", "first guesses at the step's saddles with the learned potential PET-MAD and D3(BJ), 2 runs (153 atoms): 689 to 1,000 s each on 16 vCPUs (AMD EPYC, Intel Xeon).", "searches for saddles and their ends with a learned potential, and not DFT, 6 runs (153 atoms): 32 to 593 s each on one shared H100.", "turning groups about their bonds, with no energies, 2 runs: 3 s each on 4 vCPUs (AMD EPYC).", "checks of the proposed structures with the learned potential PET-MAD and D3(BJ), 2 runs (153 atoms): 745 to 2,851 s each on 8 vCPUs (AMD EPYC).", "r²SCAN+rVV10 search for saddles and their ends in the DFT code, with the learned potential PET-MAD choosing the steps (153 atoms): 1,764 s on 32 vCPUs (Intel Xeon).", "rev-vdW-DF2 single point, with a search for lower electronic states, 4 runs (104 to 153 atoms): 78 to 119 s each on 16 vCPUs (AMD EPYC, Intel Xeon).", "optB88-vdW single point, with a search for lower electronic states, 4 runs (104 to 153 atoms): 62 to 206 s each on 16 vCPUs (AMD EPYC, Intel Xeon).", "HSE06-D3(BJ) single point, with a search for lower electronic states, 4 runs (104 to 153 atoms): 251 to 913 s each on 16 vCPUs (AMD EPYC, Intel Xeon).", "ωB97M-V single point, with a search for lower electronic states, 4 runs (104 to 153 atoms): 385 to 3,424 s each on 16 vCPUs (AMD EPYC, Intel Xeon).", "rev-vdW-DF2 single point of a molecule in the DFT code, with a search for lower electronic states, 2 runs (38 to 49 atoms): 31 to 129 s each on 16 vCPUs (AMD EPYC, Intel Xeon).", "optB88-vdW single point of a molecule in the DFT code, with a search for lower electronic states, 2 runs (38 to 49 atoms): 30 to 92 s each on 16 vCPUs (AMD EPYC, Intel Xeon).", "HSE06-D3(BJ) single point of a molecule in the DFT code, with a search for lower electronic states (49 atoms): 14 s on one H200.", "ωB97M-V single point of a molecule in the DFT code, with a search for lower electronic states (49 atoms): 20 s on one H200.", "HSE06-D3(BJ) single point of a molecule in the DFT code, with a search for lower electronic states (38 atoms): 421 s on 16 vCPUs (Intel Xeon).", "ωB97M-V single point of a molecule in the DFT code, with a search for lower electronic states (38 atoms): 727 s on 16 vCPUs (Intel Xeon).", "rev-vdW-DF2 single points on 4 structures in the DFT code, with a search for lower electronic states (153 atoms): 306 s on 16 vCPUs (Intel Xeon).", "optB88-vdW single points on 4 structures in the DFT code, with a search for lower electronic states (153 atoms): 735 s on 16 vCPUs (Intel Xeon).", "HSE06-D3(BJ) single points on 4 structures in the DFT code, with a search for lower electronic states (153 atoms): 3,241 s on 16 vCPUs (Intel Xeon).", "a run of the DFT code that needed more memory (153 atoms): 6,016 s on 16 vCPUs (Intel Xeon).", "ωB97M-V single points on 4 structures in the DFT code, with a search for lower electronic states (153 atoms): 2,386 s on 32 vCPUs (AMD EPYC).", "r²SCAN+rVV10 force constants by finite differences in the DFT code, 23 runs (38 to 153 atoms): 248 to 4,828 s each on 16 vCPUs (AMD EPYC, Intel Xeon).", "r²SCAN+rVV10 search for saddles and their ends in the DFT code, with the learned potential PET-MAD choosing the steps (153 atoms): 1,768 s on 16 vCPUs (Intel Xeon)."]}